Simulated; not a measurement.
{"formula": "AgCuCdSiS4", "space_group": "I-4", "property": "refractive index and optical absorption", "method": {"name": "r²SCAN by independent particles, moved to HSE06's gap, without excitons, local fields, phonons or spin–orbit coupling", "program": "dft", "known_error": "In our tests on 54 crystals with direct gaps over 1.2 eV, it missed the refractive index measured below the gap by 3% on average, while Abbe numbers were about a quarter too high, and absorption near the edge was often only half the measured."}, "notes": ["The onsets share the error of HSE06's gap. In our tests on 80 compounds of Cu or Ag, HSE06 missed the measured gap by 0.35 eV on average, and was usually too narrow.", "The remaining notes are on the crystal's structure and ground state.", "r²SCAN puts Cu's and Ag's filled d levels too high, so such a compound's gap is typically 0.6 to 1.1 eV too narrow, and can close."], "values": {"refractive_index_at_long_wavelengths": 2.44, "electronic_permittivity": 5.97, "refractive_index_at_589_nm": 2.65, "refractive_index_at_589_nm_by_polarisation": {"across c": 2.66, "along c": 2.62}, "birefringence_at_long_wavelengths": 0.006, "birefringence_at_589_nm": 0.045, "abbe_number": null, "onset_of_direct_absorption_at_1_per_μm_eV": 2.18, "onset_above_band_gap_eV": 0.06, "onset_of_direct_absorption_at_10_per_μm_eV": 3.45, "direct_absorption_at_589_nm_per_μm": 0, "efficiency_of_an_ideal_solar_cell_0.5_μm_thick_by_direct_absorption_percent": 17.4}, "structure": {"cell": {"a": 5.555, "c": 10.662}, "sites": [["Ag", "2a", 0, 0, 0], ["Cu", "2b", 0, 0, 0.5], ["Cd", "2c", 0, 0.5, 0.25], ["Si", "2d", 0, 0.5, 0.75], ["S", "8g", 0.1992, 0.2644, 0.6291]], "relaxed_in": "r²SCAN", "starting_structure": "a calculated one from the Open Quantum Materials Database"}, "ground_state": {"method": "r²SCAN", "program": "dft", "energy_above_hull_meV_per_atom": 11, "magnetic_order": "none"}, "notes_on_the_results": {"notes": ["Every transition is moved up by 0.85 eV, which makes the least direct gap 2.12 eV, as in HSE06. That is also its band gap.", "The transition across r²SCAN's least direct gap, at Γ, is allowed: its Kane energy 2|p|²/m is 1.9 eV, as a mean over polarisations (2.9 across c and 0.00 along c). That is summed over the 2 transitions within about 0.03 eV of the lowest.", "Some polarisation reaches 1 per μm at 2.15 eV, and at 2.47 eV all of them do, a spread of 0.32 eV. By axis, it is first reached at 2.15 eV across c and 2.47 eV along c.", "Up to 9 eV, the mean ε₂, smoothed, has a peak of 8.1 at 6.0 eV.", "The mean index rises by 0.1248 from 656 to 486 nm, for an Abbe number of 13.2, which doesn't count, since the crystal absorbs at or near those wavelengths.", "Sunlight (AM1.5G) offers 12.1 mA/cm² above the band gap of 2.12 eV, of which a film 500 nm thick on a mirror, with no reflection at its front, absorbs 10.4. With only the radiative loss of a perfect absorber with that gap, a film's efficiency would be 17.4%."]}, "run_times": {"this_property": ["HSE06 single point with band energies (8 atoms, 5×5×5 k-mesh, bands at 1 k-point): 36 s on 16 vCPUs (AMD EPYC).", "r²SCAN single point with independent-particle optics, 2 runs (8 atoms, 5×5×5 k-mesh): 15 s (1 k-point for the optics, 12 empty bands) and 1.7 min (32 empty bands) on 4 vCPUs (Intel Xeon).", "Together these used 17 vCPU-minutes."]}}